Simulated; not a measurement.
{"formula": "YVPt6", "space_group": "P4/mmm", "property": "altermagnetism and spin splitting", "method": {"name": "r²SCAN", "program": "dft", "known_error": "Its classing of a given order agreed with a second analysis for all 137 antiferromagnets in our tests, so it is as sure as the calculated order and structure."}, "notes": ["The values leave out spin–orbit coupling.", "The remaining notes are on the crystal's structure and ground state.", "r²SCAN can give a metal moments that are too large, or that the real one lacks, and can choose the wrong order."], "structure": {"cell": {"a": 3.99, "c": 8.035}, "sites": [["Y", "1a", 0, 0, 0], ["V", "1b", 0, 0, 0.5], ["Pt", "1c", 0.5, 0.5, 0], ["Pt", "1d", 0.5, 0.5, 0.5], ["Pt", "4i", 0, 0.5, 0.2669]], "relaxed_in": "r²SCAN", "starting_structure": "a calculated one from the Alexandria database"}, "values": {"is_altermagnet": false, "largest_spin_moment_within_a_sphere_μB": 1.44}, "ground_state": {"method": "r²SCAN", "program": "dft", "energy_above_hull_meV_per_atom": 16, "magnetic_order": "antiferromagnetic"}, "notes_on_the_results": {"notes": ["In the calculated order, spins are parallel out to 7.98 Å, and opposed in all of the V–V pairs at 8.04 Å and in none at 8.92 Å. The real crystal's pattern can be another.", "It isn't an altermagnet, since a translation takes one spin's atoms to the other's, which makes the two spins' bands the same at every k-point. None of the orders that were searched is one."]}}